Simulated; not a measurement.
{"formula": "Rb7O2Br3", "space_group": "I4/mmm", "property": "refractive index and optical absorption", "method": {"name": "r²SCAN+rVV10 by independent particles, moved to HSE06's gap, without excitons, local fields, phonons or spin–orbit coupling", "program": "dft", "known_error": "In our tests on 54 crystals with direct gaps over 1.2 eV, it missed the refractive index measured below the gap by 3% on average, while Abbe numbers were about a quarter too high, and absorption near the edge was often only half the measured."}, "notes": ["The onsets share the error of HSE06's gap. In our tests on 150 semiconductors to which it gave 1 to 4 eV, HSE06 missed the measured gap by 0.3 eV on average, and was up to about 1 eV too narrow in ionic ones."], "caution": "Some of these results are doubtful; see the notes after them.", "structure": {"cell": {"a": 5.403, "c": 27.801}, "sites": [["Rb", "2a", 0, 0, 0], ["Rb", "4e", 0, 0, 0.1933], ["Rb", "8g", 0, 0.5, 0.0952], ["O", "4e", 0, 0, 0.0989], ["Br", "2b", 0, 0, 0.5], ["Br", "4e", 0, 0, 0.3189]], "relaxed_in": "r²SCAN+rVV10", "starting_structure": "a calculated one from the Open Quantum Materials Database"}, "values": {"refractive_index_at_long_wavelengths": 1.64, "electronic_permittivity": 2.7, "refractive_index_at_589_nm": 1.69, "refractive_index_at_589_nm_by_polarisation": {"across c": 1.65, "along c": 1.77}, "birefringence_at_long_wavelengths": 0.027, "birefringence_at_589_nm": 0.121, "abbe_number": null, "onset_of_direct_absorption_at_1_per_μm_eV": 2.0, "onset_above_band_gap_eV": 0.3, "onset_of_direct_absorption_at_10_per_μm_eV": 5.38, "direct_absorption_at_589_nm_per_μm": 1.5, "efficiency_of_an_ideal_solar_cell_0.5_μm_thick_by_direct_absorption_percent": 20.1}, "ground_state": {"method": "r²SCAN+rVV10", "program": "dft", "energy_above_hull_meV_per_atom": 17, "magnetic_order": "none"}, "notes_on_the_results": {"notes": ["Every transition is moved up by 0.89 eV, which makes the least direct gap 1.70 eV, as in HSE06. That is also its band gap.", "The transition across r²SCAN+rVV10's least direct gap, at Γ, is weak: its Kane energy 2|p|²/m is 0.18 eV, as a mean over polarisations (0.26 across c and 0.00 along c). That is summed over the 2 transitions within about 0.03 eV of the lowest. No transition at that point up to 3.0 eV higher has a mean Kane energy of 1 eV.", "Direct absorption that is under 1 per μm, but can still matter in a thick piece, begins at the least direct gap of 1.70 eV.", "Some polarisation reaches 1 per μm at 1.76 eV, and at 2.02 eV all of them do, a spread of 0.26 eV. By axis, it is first reached at 1.76 eV across c and 2.02 eV along c.", "Up to 9 eV, the mean ε₂, smoothed by 0.1 eV, has a peak of 2.8 at 7.9 eV.", "Light of 589 nm lies above the direct gap, so the index there is the real part of a complex one, which we haven't tested and which can change fast with the wavelength. The mean index doesn't rise from 656 nm to 486, where it is 1.70 and 1.67, so it has no Abbe number.", "Sunlight (AM1.5G) offers 22.6 mA/cm² above the band gap of 1.70 eV, of which a film 500 nm thick on a mirror, with no reflection at its front, absorbs 15.8. With only the radiative loss of a perfect absorber with that gap, a film's efficiency would be 20.1%. That is as uncertain as the absorption near the edge.", "The shift exceeds the gap that it corrects, so the strength of the absorption near the edge is uncertain.", "The remaining notes are on the crystal's structure and ground state.", "At its size, the gap in r²SCAN+rVV10 is typically 20 to 40% too narrow, by our tests, and can be under half the real one."]}, "run_times": {"this_property": ["HSE06 single point with band energies (12 atoms, 49 k-points, bands at 2 k-points): 20 s on 16 vCPUs (Intel Xeon).", "r²SCAN+rVV10 single point with independent-particle optics (12 atoms, 100 k-points, 50-point k-mesh for the optics, 118 bands, k·p interpolation between the k-points): 55 s on 4 vCPUs (Intel Xeon).", "r²SCAN+rVV10 single point with independent-particle optics (12 atoms, 100 k-points, 1 k-point for the optics, 21 empty bands): 35 s on 4 vCPUs (Intel Xeon).", "Together these used 11 vCPU-minutes."]}}